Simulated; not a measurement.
{"formula": "KAg2Cl3", "space_group": "Cmcm", "property": "electric field gradients and quadrupole couplings", "method": {"name": "r²SCAN+rVV10", "program": "dft", "known_error": "In our tests on 74 crystals, 83 quadrupole couplings of various elements lay typically 10% from the measured ones, and within 25% four times in five, though small ones can be far off."}, "notes": ["The gradients are for atoms at rest. Vzz is the tensor's principal value of largest size. A coupling is the size of eQVzz/h, for the isotope's tabulated quadrupole moment Q (Stone, IAEA, INDC(NDS)-0833, 2021). A site's number counts its element's sites in the structure's order.", "The remaining notes are on the crystal's structure and ground state.", "r²SCAN+rVV10 puts Cu's and Ag's filled d levels too high, so such a compound's gap is typically 1 to 2 eV too narrow, and can close."], "caution": "Some of these results are doubtful; see the notes after them.", "structure": {"cell": {"a": 12.824, "b": 8.761, "c": 5.927}, "sites": [["K", "4c", 0, 0.1632, 0.25], ["Ag", "8g", 0.1723, 0.6529, 0.25], ["Cl", "4c", 0, 0.8099, 0.25], ["Cl", "8g", 0.1888, 0.366, 0.25]], "relaxed_in": "r²SCAN+rVV10", "starting_structure": "a calculated one from the Alexandria database"}, "values": {"sites": {"K": {"Vzz_1e21_V_per_m2": -1.25, "asymmetry": 0.65, "isotope": "39K", "quadrupole_coupling_size_MHz": 1.82, "highest_NQR_line_MHz": 0.974}, "Ag": {"Vzz_1e21_V_per_m2": -6.3, "asymmetry": 0.73}, "Cl1": {"Vzz_1e21_V_per_m2": -5.35, "asymmetry": 0.92, "Vzz_axis": "along c", "isotope": "35Cl", "quadrupole_coupling_size_MHz": 10.6, "highest_NQR_line_MHz": 5.98}, "Cl2": {"Vzz_1e21_V_per_m2": 7.87, "asymmetry": 0.44, "Vzz_axis": "at 16° to its shortest bond (to Ag)", "isotope": "35Cl", "quadrupole_coupling_size_MHz": 15.5, "highest_NQR_line_MHz": 8.02}}}, "ground_state": {"method": "r²SCAN+rVV10", "program": "dft", "energy_above_hull_meV_per_atom": 84, "magnetic_order": "none"}, "notes_on_the_results": {"notes": ["By Löwdin's projections, Cl1's p orbital along the axis of Vzz holds 1.95 electrons, and the two across it 1.89 each on average; Cl2's p orbital along the axis of Vzz holds 1.82 electrons, and the two across it 1.92 each on average. These counts move charge from anions to cations, so they compare only between sites with like neighbours, and to about 0.03 electron. In our tests an imbalance of under 0.2 electron followed the gradient poorly.", "Where the asymmetry is near 1, Vzz's sign and axis say little.", "The remaining notes are on the crystal's structure and ground state.", "The crystal's relaxation began in space group Cmc2_1 with 12 atoms in the primitive cell, and ended within 0.03 Å of the higher symmetry of space group Cmcm."]}, "run_times": {"this_property": ["r²SCAN+rVV10 single point with electric field gradients (12 atoms, 120 k-points): 34 s on 4 vCPUs (Intel Xeon).", "r²SCAN+rVV10 single point (12 atoms, 120 k-points): 40 s on 4 vCPUs (Intel Xeon).", "Together these used 4.9 vCPU-minutes."]}}